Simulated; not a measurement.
{"formula": "BaCdGa4O8", "space_group": "Imm2", "property": "refractive index and optical absorption", "method": {"name": "r²SCAN by independent particles, moved to HSE06's gap, without excitons, local fields, phonons or spin–orbit coupling", "program": "dft", "known_error": "In our tests on 54 crystals with direct gaps over 1.2 eV, it missed the refractive index measured below the gap by 3% on average, while Abbe numbers were about a quarter too high, and absorption near the edge was often only half the measured."}, "notes": ["The remaining notes are on the crystal's structure and ground state.", "The gap in r²SCAN is typically 20 to 30% too narrow, by our tests."], "structure": {"cell": {"a": 8.156, "b": 9.144, "c": 5.135}, "sites": [["Ba", "2a", 0, 0, 0], ["Cd", "2b", 0, 0.5, 0.4211], ["Ga", "8e", 0.2092, 0.3338, 0.9465], ["O", "4c", 0.1852, 0, 0.5521], ["O", "4d", 0, 0.3279, 0.0824], ["O", "8e", 0.2027, 0.3353, 0.5868]], "relaxed_in": "r²SCAN", "starting_structure": "a calculated one, made by putting other elements into a structure from the Materials Project or the Crystallography Open Database and relaxing it with the learned potential PET-OMat"}, "values": {"refractive_index_at_long_wavelengths": 1.83, "electronic_permittivity": 3.36, "refractive_index_at_589_nm": 1.87, "refractive_index_at_589_nm_by_polarisation": {"along a": 1.86, "along b": 1.88, "along c": 1.87}, "birefringence_at_long_wavelengths": 0.025, "birefringence_at_589_nm": 0.024, "abbe_number": 33, "onset_of_direct_absorption_at_1_per_μm_eV": 4.14, "onset_above_band_gap_eV": 0.09, "onset_of_direct_absorption_at_10_per_μm_eV": 4.76, "direct_absorption_at_589_nm_per_μm": 0, "efficiency_of_an_ideal_solar_cell_0.5_μm_thick_by_direct_absorption_percent": 0.0}, "ground_state": {"method": "r²SCAN", "program": "dft", "energy_above_hull_meV_per_atom": 22, "magnetic_order": "none"}, "notes_on_the_results": {"notes": ["Every transition is moved up by 1.06 eV, which makes the least direct gap 4.10 eV, as in HSE06. The band gap in HSE06 is 4.05 eV, and without phonons nothing is absorbed between the two.", "The transition across r²SCAN's least direct gap, at Γ, is allowed: its Kane energy 2|p|²/m is 2.37 eV, as a mean over polarisations (7.1 along a, 0.00 along b and 0.00 along c). Another strong transition lies only 0.09 eV higher, and isn't counted.", "Some polarisation reaches 1 per μm at 4.10 eV, and at 4.35 eV all of them do, a spread of 0.25 eV. By axis, it is first reached at 4.10 eV along a, 4.35 eV along b and 4.19 eV along c.", "Up to 11 eV, the mean ε₂, smoothed by 0.1 eV, has peaks of 1.5 at 6.2 eV and 3.2 at 9.6 eV.", "The onsets share the error of HSE06's gap. In our tests on crystals other than halides to which it gave 4 to 6 eV, HSE06 missed 14 measured band gaps by 0.4 eV on average, nearly always too narrow, and 28 edges of absorption by as much, either way."]}, "run_times": {"this_property": ["HSE06 single point with band energies (14 atoms, 32 k-points, bands at 3 k-points): 30 s on 16 vCPUs (Intel Xeon).", "r²SCAN single point with independent-particle optics (14 atoms, 96 k-points, 48-point k-mesh for the optics, 112 bands, k·p interpolation between the k-points): 37 s on 4 vCPUs (AMD EPYC).", "r²SCAN single point with independent-particle optics (14 atoms, 96 k-points, 1 k-point for the optics, 28 empty bands): 19 s on 4 vCPUs (AMD EPYC).", "Together these used 12 vCPU-minutes."]}}